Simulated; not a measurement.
{"step": "SiHOH* → OH* + SiH*", "face": "W(110)", "about": "Part of a network of reactions for the thermal atomic layer deposition of W on itself. The slab was cut from the crystal at rev-vdW-DF2's lattice (a = 3.172 Å), and is 6.7 Å thick, with its lowest 50% of atoms held. In rev-vdW-DF2's tests of this slab with Cl, CO and an adatom, a finer k-mesh than the energies' moved an energy of adsorption by up to 0.04 eV (2.1%), a wider cell (where the site was the same) by 0.010 eV (0.5%), and more held layers by 0.02 eV (0.8%), where the percentages are of those energies' mean size.", "method": "Plane-wave PAW DFT in our DFT code. rev-vdW-DF2 made the structures and vibrations, from starts that learned potentials proposed, and r²SCAN+rVV10, optB88-vdW and RPBE are single points on those structures. optB88-vdW is close kin to rev-vdW-DF2, so their agreement shows little, and RPBE has no dispersion, so it binds large fragments too weakly. A star marks what is adsorbed. Each fragment is alone in its cell on a clean face, where a film that grows is crowded and rough. Energies are electronic, with no zero-point energy unless they say so. The slab is W64, with its lowest 32 atoms held, in a cell of 1.14 nm² by 22.5 Å, with a dipole correction. Its k-mesh is 3×3 for structures and 3×3 for energies, which are extrapolated from a Gaussian smearing of 0.2 eV. Each energy had a search for lower electronic states. rev-vdW-DF2's also tested for a magnet, and the other methods have spin only where it found one. Wavenumbers are with the slab held still, so by the reduced mass the stretch of a bond to one of its atoms is too low, by up to about half where that atom is much the lighter. Reactants and products are each at their lowest found, and apart, from runs that aren't among those timed here. Atoms count as bonded within 1.22 times the sum of their covalent radii plus 0.1 Å, and hollows of different stacking aren't told apart.", "search": "The learned potential PET-MAD began 18 scans and 40 guesses with the bonds half made, and refined the lowest, which it also tried at 24 other places. Another learned potential climbed from 32 copies of the lowest tops. DFT tried 4 of the lowest paths, and a lower one may exist. Moves between sites and conformers are taken to be faster than the step. One calculator jumped between all these structures, which is the likely cause of any warning on its trajectory's energy.", "known_errors": ["Against 15 barriers of small molecules on Ru, Rh, Ir and NiAl, derived from measurements (three are those of functionals that match molecular beams, one of them RPBE), the mean absolute error was 0.41 eV (46% of the mean size) in rev-vdW-DF2, 0.50 (55%) in r²SCAN+rVV10, 0.35 (39%) in optB88-vdW and 0.16 (18%) in RPBE. On average rev-vdW-DF2 put the 7 from the gas 0.56 eV (77%) too low, the 5 splittings on the surface 0.29 eV (31%) too low and the 3 recombinations 0.28 eV (22%) too high. In rev-vdW-DF2, 29 differences between them of over 0.2 eV (0.87 on average) were 58% off, and 86% had the right sign. So rev-vdW-DF2 missed our pass mark (0.2 eV and 25%, with differences under 50% off and 85% right in sign). RPBE met it. Trends between faces are barely tested. No measured case had a halogen, a precursor or a large ligand, or was on Mo or a silicide.", "A random 162 steps were searched again on PET-MAD alone, about three times as hard and from another seed. In rev-vdW-DF2 its top was over 0.1 eV lower (about 14% of a typical barrier) in 24, and that much higher in 11. Only 10 of the lower ones were converged saddles that lead to the products, and those were at most 0.5 eV lower.", "As a test of the program alone, VASP made r²SCAN+rVV10 single points on the same structures for 1099 steps of smaller fragments without spin. Its barriers differed from our DFT code's by a mean 0.004 eV (0.6% of their mean size), and by at most 0.03."], "outcome": "The top is a saddle that was converged on DFT's forces, with a negative curvature along its mode. DFT relaxations from its two sides gave the structures before and after it. Those could stop at 0.05 eV/Å, so either may be a shelf and no true minimum.", "top_above_the_reactants_eV": {"rev-vdW-DF2": 0.7, "r²SCAN+rVV10": 0.83, "optB88-vdW": 0.66, "RPBE": 0.82, "range": "0.17 eV, 23% of their mean size (0.17 eV without RPBE)"}, "reaction_energy_eV": {"rev-vdW-DF2": -0.23, "r²SCAN+rVV10": -0.28, "optB88-vdW": -0.24, "RPBE": 0.05, "range": "0.33 eV, 165% of their mean size (0.05 eV without RPBE)", "signs": "differ, but only by RPBE's"}, "rates": {"about": "By transition-state theory, at kT/h over the highest in free energy of the top and the two sides, with no tunnelling, diffusion or count of equivalent paths. Where two fragments meet, a constant is per site, and is to be multiplied by both coverages. The adsorbate's atoms vibrate harmonically on a rigid slab, with imaginary modes and those under 50 cm⁻¹ raised to that, which understates the entropy of what is loosely bound.", "°C": [200, 300, 400], "forward": {"rev-vdW-DF2_zero_point_change_to_the_top_eV": -0.01, "rev-vdW-DF2_prefactor_over_the_top_at_300_°C_per_s": "1.2e+12", "log10_rate_constant_per_s": {"rev-vdW-DF2": [4.7, 6.0, 7.0], "r²SCAN+rVV10": [3.4, 5.0, 6.0], "optB88-vdW": [5.2, 6.4, 7.3], "RPBE": [3.4, 5.0, 6.0], "range": [1.8, 1.4, 1.3], "range_without_RPBE": [1.8, 1.4, 1.3]}}, "backward": {"rev-vdW-DF2_zero_point_change_to_the_top_eV": -0.01, "rev-vdW-DF2_prefactor_over_the_top_at_300_°C_per_s": "7.8e+12", "log10_rate_constant_per_s": {"rev-vdW-DF2": [3.1, 4.8, 6.0], "r²SCAN+rVV10": [1.2, 3.3, 4.7], "optB88-vdW": [3.3, 5.0, 6.2], "RPBE": [4.7, 6.1, 7.2], "range": [3.5, 2.8, 2.5], "range_without_RPBE": [2.1, 1.7, 1.5]}}}, "in_rev-vdW-DF2": {"apart": {"SiHOH*": "Si to 4 W; H to 1 W", "OH*": "O to 3 W", "SiH*": "Si to 4 W"}, "along_the_path": {"before": {"eV_against_the_top_on_the_structures_mesh": -0.18, "parting_O1–Si3_Å": 1.82, "bonded": "O to 1 W; Si to 4 W"}, "top": {"eV_against_the_top_on_the_structures_mesh": 0.0, "parting_O1–Si3_Å": 2.31, "bonded": "O to 1 W; Si to 4 W"}, "after": {"eV_against_the_top_on_the_structures_mesh": -0.78, "parting_O1–Si3_Å": 3.54, "bonded": "O to 2 W; Si to 4 W"}}, "at_the_top": {"bonds_to_the_slab_Å": {"O1–W(s)": [2.03], "Si3–W(s)": [2.48, 2.49, 2.75, 2.9]}, "own_bonds_Å": {"O1–H2": 0.98, "Si3–H4": 1.5}, "bader_charge_e": -0.58, "bader_charges_e": {"O1": -1.14, "H2": 0.55, "Si3": 0.61, "H4": -0.6}, "work_function_eV": {"clean": 5.02, "with_it": 4.86}, "d_band_centre_of_the_bonded_atoms_when_clean_eV": 0.0, "largest_move_of_a_slab_atom_Å": 0.22, "wavenumbers_cm-1": "185i 132 151 230 350 423 463 513 635 675 2116 3613", "structure_Å": "O1 0.00 0.00 2.24; H2 0.22 0.85 2.67; Si3 1.89 -1.26 1.84; H4 2.03 -1.32 3.33; W(s) 0.09 0.04 0.22; W(s) 0.97 -2.64 0.00; W(s) 3.76 -2.57 0.05; W(s) 2.90 0.09 0.00"}}, "run_times": ["a search for a fragment's poses with the learned potential PET-MAD (68 atoms): 96 s on 16 vCPUs (AMD EPYC).", "a search for a step's saddles with the learned potential PET-MAD (68 atoms): 1,186 s on 16 vCPUs (Intel Xeon).", "rev-vdW-DF2 search for a saddle and its ends in our DFT code, with the learned potential PET-MAD choosing the steps, 2 runs (68 atoms): 509 to 1,108 s each on 16 vCPUs (AMD EPYC).", "rev-vdW-DF2 relaxation of a slab in our DFT code (64 atoms): 78 s on 16 vCPUs (Intel Xeon).", "rev-vdW-DF2 single point on a slab in our DFT code, with a search for lower electronic states, 3 runs (64 to 68 atoms): 35 to 337 s each on 16 vCPUs (AMD EPYC).", "r²SCAN+rVV10 single point on a slab in our DFT code, with a search for lower electronic states, 2 runs (64 to 68 atoms): 196 to 463 s each on 16 vCPUs (Intel Xeon).", "optB88-vdW single point on a slab in our DFT code, with a search for lower electronic states, 2 runs (64 to 68 atoms): 51 to 75 s each on 16 vCPUs (AMD EPYC).", "RPBE single point on a slab in our DFT code, with a search for lower electronic states, 2 runs (64 to 68 atoms): 36 to 68 s each on 16 vCPUs (AMD EPYC).", "searches for saddles and their ends with a learned potential, and not DFT (68 atoms): 14 s on one shared H100.", "rev-vdW-DF2 force constants of an adsorbate by finite differences in our DFT code (68 atoms): 678 s on 16 vCPUs (AMD EPYC)."]}